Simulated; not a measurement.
{"formula": "VRuAs", "space_group": "F-43m", "property": "point defect", "of": {"defect": "Ru vacancy"}, "method": {"name": "r²SCAN supercell at one k-point, searched from several starting structures in PBEsol, corrected for its size, and set against HSE06's band edges", "program": "VASP 6.6.1, with our DFT code for the band edges and the permittivity, and pydefect 0.10.1 for the correction"}, "notes": ["Charges from +2 to −2 were calculated, in a supercell of 48 atoms whose images lie 10.0 Å apart. There, at one mean-value k-point, away from Γ, VASP relaxed eight defect structures with PBEsol, and then, with r²SCAN, the best at each charge that the defect held. A relaxation stops, often at its first step in the second functional, once it is predicted to gain under 4 meV more in the first or 8 meV in the second, and that gain is counted. One that runs out of steps may have up to 50 meV left. The size correction (after Kumagai and Oba) uses a static permittivity of 45."], "caution": "Some of these results are doubtful; see the notes after them.", "structure": {"cell": {"a": 5.75}, "sites": [["V", "4a", 0, 0, 0], ["Ru", "4c", 0.25, 0.25, 0.25], ["As", "4b", 0.5, 0.5, 0.5]], "relaxed_in": "r²SCAN", "starting_structure": "a calculated one from the Open Quantum Materials Database"}, "values": {"host_band_gap_eV": 1.16, "stable_charges": [2, 1], "further_charges_may_be_stable": true, "transition_levels": [{"charges": "+2/+1", "above_valence_band_eV": null, "below_conduction_band_eV": null}], "formation_energy_with_fermi_level_at_valence_band_top_eV": {"+2": 1.0, "+1": null}, "formation_energy_with_fermi_level_in_mid_gap_eV": 2.16, "growth_for_these_energies": {"favours_the_defect": "most", "chemical_potentials_from_elements_at_0_K_eV": {"Ru": -0.08}, "in_equilibrium_with": ["solid VAs from the Materials Project"]}}, "ground_state": {"method": "r²SCAN", "program": "our DFT code", "energy_above_hull_meV_per_atom": 0, "magnetic_order": "none"}, "notes_on_the_results": {"notes": ["Aligned by the mean electrostatic potential, HSE06's valence-band top lies 0.29 eV below r²SCAN's, and its conduction-band bottom 0.45 eV above r²SCAN's, whose gap is 0.43 eV with the supercell's settings. Unless it is said below, a deep level stays put while those edges move, so its depth changes by that edge's shift.", "The level (+2/+1) isn't settled: at a charge of +1, its electron might trap itself in so polar a crystal, and no distortion that would trap it was calculated. It isn't known whether the defect can turn negative.", "At a charge of +2, its 4 nearest V (at first 2.49 Å away) move about 0.15 Å inwards, and its 4 nearest As (at first 2.49 Å away) move about 0.1 Å inwards.", "These further numbers aren't settled. With a calculated band mass of 0.67 free-electron masses, a hydrogen-like model would bind the electron at a charge of +1 by roughly 0.018 eV.", "Whether a charge more negative than +1 is stable isn't known, since that turns on an energy that this method can't give.", "These numbers aren't settled, and are only for information. With the Fermi level at the valence-band top, the formation energy came out at 2.14 eV or less at a charge of +1 and 3.30 eV or less at 0. A bound isn't a run's energy, but that of the next charge with a weakly bound carrier added.", "The remaining notes are on the crystal's structure and ground state.", "Learned potentials relaxed some other structures of this formula and put them higher, and DFT didn't calculate them, so one may still be lower.", "In r²SCAN, a gap as narrow as this crystal's is often half the real one, or less."], "on_the_method": {"known_error": "This sort of defect wasn't checked systematically, but donors' levels deeper than 0.1 eV were 0.4 eV from measured ones on average, and anion vacancies' 0.6 eV; formation energies were 0.5 eV off for Schottky and Frenkel pairs, nearly all in halides, and a like calculation of neutral oxygen vacancies was 0.8 eV off."}}, "run_times": {"this_property": ["Our DFT code, r²SCAN single point (3 atoms, 6×6×6 k-mesh): 5 s on 4 vCPUs (AMD EPYC).", "Our DFT code, HSE06 single point with band energies (3 atoms, 7×7×7 k-mesh, bands at 7 k-points): 45 s on 16 vCPUs (AMD EPYC).", "Our DFT code, r²SCAN single point with band energies (3 atoms, 7×7×7 k-mesh, bands at 4 k-points): 5 s on 4 vCPUs (AMD EPYC).", "Our DFT code, r²SCAN DFPT Γ-point phonons, permittivity and Born charges with their ground state (3 atoms, 8×8×8 k-mesh, further k-points of its own for the field's response): 19 s on 4 vCPUs (AMD EPYC).", "pydefect, finite-size charge corrections, 7 runs: 2 to 3 s each on 4 vCPUs (AMD EPYC), summing to 15 s.", "Its runs, timed or not, include those on the perfect crystal, and any on an element, but not those behind its hull of competing phases."]}}